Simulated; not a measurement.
{"formula": "FeSn", "space_group": "P6/mmm", "property": "phonon-limited electrical resistivity", "method": {"name": "Harmonic phonons and their coupling to each spin's electrons by linear response in PBEsol, without spin–orbit coupling, and then the Boltzmann equation with the spins held in the ground state's order, whose result our own script scales to the converged plasma energies", "program": "dft", "known_error": "It leaves out magnons and disorder of the spins, and in our tests it gave 0.24 to 0.79 times the measured resistivities of seven magnets that are ordered at 300 K, and Fe's current a polarisation of 21%, against 77% measured in a film (arXiv:2412.20531)."}, "notes": ["The mesh of phonons stands for a supercell 13 Å wide.", "The resistivity that is given without an axis is the inverse of the conductivity's mean over directions, any mean free path is a mean too, and each plasma energy a root mean square.", "Magnons and disorder of the spins are left out. They add to the resistivity and mix the two spins' currents, the more so the nearer the ordering temperature is, which isn't calculated here.", "A magnet's phonons are interpolated plainly, with no correction from the mesh for the Fermi surface, which can put λ a fifth or more off.", "These numbers are for spins that are held in order, which can itself make directions differ. If the real crystal orders only below 300 K, or not at all, then at 300 K its current isn't polarised, and any disordered moments may scatter more than the phonons do.", "It's in PBEsol since the DFT code's linear response in r²SCAN doesn't take magnets.", "The remaining notes are on the crystal's structure and ground state.", "r²SCAN puts the magnetic metals Cr, Fe and Co too low in energy beside many of their compounds, so one that has been made can seem unstable, most of all where that element is among its competing phases. r²SCAN puts grey tin, the reference for Sn, about 0.1 eV per atom too far below white tin, the metal (against the real difference in Mehl et al., arXiv:2010.07168). So a metal's formation energy can be about 0.1 eV too high for each Sn atom, as our fit to measured intermetallics also finds, with a wide scatter. That changes its energy above the hull only where elemental Sn is a competing phase.", "r²SCAN can give a metal moments that are too large, or that the real one lacks, and can choose the wrong order."], "caution": "Some of these results are doubtful; see the notes after them.", "structure": {"cell": {"a": 5.31, "c": 4.515}, "sites": [["Fe", "3f", 0.5, 0, 0], ["Sn", "1a", 0, 0, 0], ["Sn", "2d", "1/3", "2/3", 0.5]], "relaxed_in": "r²SCAN", "starting_structure": "a measured one from the Crystallography Open Database"}, "values": {"resistivity_300K_microohm_cm": 30, "resistivity_by_axis_300K_microohm_cm": {"a": 59, "c": 15}, "current_weighted_mean_free_path_300K_nm": 5.3, "currents_spin_polarisation_towards_the_majority_percent": 24, "largest_size_of_that_polarisation_along_any_direction_percent": 33, "carriers_by_spin": {"majority": {"plasma_energy_eV": 3.2, "states_at_fermi_level_per_eV_per_atom": 0.43, "electron_phonon_coupling_lambda": 0.42, "transport_electron_phonon_coupling": 0.44}, "minority": {"plasma_energy_eV": 2.6, "states_at_fermi_level_per_eV_per_atom": 0.49, "electron_phonon_coupling_lambda": 0.51, "transport_electron_phonon_coupling": 0.49}}}, "measured": ["The measured Néel temperature is 365 K, by susceptibility and heat capacity, on a single crystal (Sales et al., arXiv:1907.07719, 2019).", "Measured: resistivity 75 μΩ cm (single crystal, along c, 295 K, low end of the abstract's range over current directions).", "Measured: resistivity 175 μΩ cm (single crystal, in the basal plane, 295 K, high end of the abstract's range over current directions)."], "ground_state": {"method": "r²SCAN", "program": "dft", "energy_above_hull_meV_per_atom": 69, "magnetic_order": "ferromagnetic"}, "notes_on_the_results": {"notes": ["The values aren't for the structure given, but for the one to which it relaxes again in PBEsol, where its volume is 6.9% smaller. The moments within its atoms' spheres are 32% below the ground state's, and its net moment is 1.67 μB per formula unit, against the ground state's 2.39.", "The current is shared between the spins by Ziman's formula, as if only phonons scattered, and no collision flipped a spin. Its polarisation is then +24% in the mean over directions, and runs from +7% to +33% with the direction.", "Any mean free path isn't scaled to the converged plasma energies, and its convergence wasn't checked. With an eighth of the points on the mesh for the Fermi surface, the resistivity differs by up to 3%. For any spin that carries much of the current, the full mesh's density of states is within 3% of the converged one. The phonons' own mesh wasn't refined. The phonons were calculated directly at none of the wavevectors that would double the primitive cell, so an instability there could be missed."]}, "run_times": {"this_property": ["PBEsol single point, 2 runs (6 atoms, spin-polarised): 7 s (5×5×5 k-mesh) and 12 s (1,100 k-points) on 4 vCPUs (AMD EPYC).", "PBEsol relaxation (6 atoms, 392 k-points, spin-polarised, 7 steps): 13 s on 4 vCPUs (AMD EPYC).", "PBEsol DFPT electron–phonon coupling with its ground state and Boltzmann resistivity (6 atoms, 9×9×9 k-mesh, 3×3×3 q-mesh, 20×20×20 fine k- and q-mesh, spin-polarised): 25 min on 60 vCPUs (Intel Xeon).", "Together these used 25 vCPU-hours."]}}